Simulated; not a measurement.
{"formula": "SrGeS2", "space_group": "C2/m", "property": "spin–orbit splittings at the band edges", "method": {"name": "r²SCAN with spin–orbit coupling", "program": "dft", "known_error": "In our tests on 11 semiconductors with no atom heavier than tellurium, r²SCAN's split-off energies were typically 5% under the measured ones (in Carrier and Wei, arXiv:cond-mat/0403409), while its gaps are usually too narrow, and its spin splittings have had only one test against measurement (Sakano et al., arXiv:1205.3005)."}, "notes": ["The bands, and so the gap, were made self-consistent with spin–orbit coupling, with no atom moved.", "The crystal has an inversion, which with time reversal keeps every level twofold, so no band's spins are split.", "Coordinates of k are in the reciprocal axes of the conventional cell."], "caution": "The crystal's structure or ground state is in some doubt; see the notes after the results.", "values": {"r²SCAN_gap_without_the_coupling_eV": 0.43, "r²SCAN_gap_with_the_coupling_eV": 0.43, "valence_top_at": "zone-boundary point k = (0, 0, 0.5)", "conduction_bottom_at": "zone-boundary point k = (1, 0, 0)", "valence_spin_splitting_meV": 0, "valence_spin_splitting_coefficient_α_eV_Å": 0, "conduction_spin_splitting_meV": 0, "conduction_spin_splitting_coefficient_α_eV_Å": 0}, "structure": {"cell": {"a": 13.946, "b": 4.342, "c": 7.658, "beta": 101.63}, "sites": [["Sr", "2a", 0, 0, 0], ["Sr", "2d", 0, 0.5, 0.5], ["Ge", "4i", 0.2491, 0, 0.5879], ["S", "4i", 0.1171, 0, 0.7067], ["S", "4i", 0.3885, 0, 0.7917]], "relaxed_in": "r²SCAN+rVV10", "starting_structure": "a calculated one from the Alexandria database"}, "ground_state": {"method": "r²SCAN+rVV10", "program": "dft", "energy_above_hull_meV_per_atom": 100, "magnetic_order": "none"}, "notes_on_the_results": {"notes": ["Without the coupling, neither edge is a threefold level that lies clear of the other bands, so no split-off energy is given.", "The remaining notes are on the crystal's structure and ground state.", "In r²SCAN+rVV10, a gap as narrow as this crystal's is often half the real one, or less."]}, "run_times": {"this_property": ["r²SCAN single point, 2 runs (8 atoms): 11 s (48 k-points) and 21 s (200 k-points) on 4 vCPUs (Intel Xeon).", "r²SCAN single point with band energies (8 atoms, 108 k-points, bands at 165 k-points): 9 s on 16 vCPUs (Intel Xeon).", "r²SCAN single point with band energies (8 atoms, 108 k-points, bands at 10 k-points): 16 s on 4 vCPUs (Intel Xeon).", "r²SCAN+SOC single point with band energies (8 atoms, 72 k-points, with a search for the band edges over many further k-points): 10 s on 16 vCPUs (Intel Xeon).", "Together these used 8.3 vCPU-minutes."]}}